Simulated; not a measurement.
{"formula": "ZnAlPS", "space_group": "R3m", "property": "Seebeck coefficient against doping and temperature", "of": {"carriers": "electrons"}, "method": {"name": "Boltzmann equation at a constant relaxation time, on HSE06's bands with spin–orbit coupling, as our own script fitted them to its levels and r²SCAN's", "program": "The DFT code and BoltzTraP2 26.3.1"}, "notes": ["BoltzTraP2 interpolated the bands from 329 k-points that symmetry leaves distinct, and misses further points near the edges by about 1 meV.", "Each mass is that of one parabolic band with as many electrons and the same conductivity or Seebeck coefficient.", "The values without an axis are for grains of all orientations side by side.", "While one sign of carrier conducts, the coefficient depends on how the relaxation time changes with energy, and not on its length. The second set of values has scattering in proportion to the density of states, which in doped crystals missed measurements by more, nearly always falling short, and sometimes had the wrong sign.", "The highest power factor is sought among the dopings of 10¹⁷ to 10²¹ per cm³ that give the coefficient the carriers' own sign, and leave the Fermi level within 0.5 eV of the gap.", "Doping only moves the Fermi level in the static crystal's bands, which is crude at 10²¹ per cm³. Phonon drag and polarons are left out, and whether the crystal can be so doped or so heated isn't calculated.", "The remaining notes are on the crystal's structure and ground state.", "The gap in r²SCAN is typically 20 to 30% too narrow, by our tests."], "caution": "Some of these results are doubtful; see the notes after them.", "values": {"net_doping_per_cm3": [1e+18, 1e+19, 1e+20, 1e+21], "seebeck_coefficient_microvolt_per_K": {"300 K": [-468, -274, -109, -31], "600 K": [-566, -369, -185, -63], "900 K": [-626, -428, -238, -93]}, "seebeck_coefficient_with_scattering_by_density_of_states_microvolt_per_K": {"300 K": [-416, -224, -70, -13], "600 K": [-507, -311, -132, -29], "900 K": [-563, -365, -178, -46]}, "seebeck_coefficient_by_axis_microvolt_per_K": {"a": {"300 K": [-468, -274, -109, -32], "600 K": [-566, -369, -186, -64], "900 K": [-627, -430, -240, -95]}, "c": {"300 K": [-468, -273, -109, -30], "600 K": [-565, -368, -184, -60], "900 K": [-624, -426, -236, -88]}}, "conductivity_over_relaxation_time_1e18_per_ohm_m_s": {"300 K": [0.076, 0.76, 7.3, 64], "600 K": [0.073, 0.72, 7.1, 63], "900 K": [0.07, 0.7, 6.9, 62]}, "conductivity_over_relaxation_time_by_axis_1e18_per_ohm_m_s": {"a": {"300 K": [0.08, 0.8, 7.7, 68], "600 K": [0.077, 0.76, 7.5, 68], "900 K": [0.074, 0.74, 7.3, 67]}, "c": {"300 K": [0.068, 0.68, 6.5, 56], "600 K": [0.065, 0.65, 6.3, 55], "900 K": [0.062, 0.62, 6.1, 53]}}, "fermi_level_above_the_conduction_band_bottom_eV": {"300 K": [-0.08, -0.01, 0.08, 0.37], "600 K": [-0.21, -0.09, 0.06, 0.36], "900 K": [-0.36, -0.18, 0.01, 0.34]}, "conductivity_mass_in_electron_masses": {"300 K": [0.37, 0.37, 0.39, 0.44], "600 K": [0.39, 0.39, 0.4, 0.45], "900 K": [0.4, 0.4, 0.41, 0.45]}, "seebeck_mass_in_electron_masses": {"300 K": [0.82, 0.82, 0.86, 1.1], "600 K": [0.88, 0.88, 0.91, 1.1], "900 K": [0.93, 0.93, 0.95, 1.1]}, "highest_power_factor_over_relaxation_time_1e10_W_per_m_K2_s": {"300 K": 8.7, "600 K": 27, "900 K": 54}, "doping_at_that_power_factor_per_cm3": {"300 K": 9e+19, "600 K": 3e+20, "900 K": 9e+20}, "seebeck_coefficient_at_that_power_factor_microvolt_per_K": {"300 K": -118, "600 K": -113, "900 K": -100}, "gap_of_these_bands_eV": 2.98}, "structure": {"cell": {"a": 3.847, "c": 18.768}, "sites": [["Zn", "3a", 0, 0, 0], ["Al", "3a", 0, 0, 0.4977], ["P", "3a", 0, 0, 0.1243], ["S", "3a", 0, 0, 0.6207]], "relaxed_in": "r²SCAN", "starting_structure": "a calculated one, made by putting other elements into a structure from the Materials Project or the Crystallography Open Database and relaxing it with the learned potential PET-OMat"}, "ground_state": {"method": "r²SCAN", "program": "dft", "energy_above_hull_meV_per_atom": 0, "magnetic_order": "none"}, "notes_on_the_results": {"notes": ["The bands are r²SCAN's, corrected by a fit to HSE06's own levels at 58 k-points. Near the edges the fit misses a point that is left out of it by about 1 meV, on average.", "The bands have a gap of 2.98 eV, against a gap of 2.54 eV in r²SCAN with spin–orbit coupling.", "Within 0.3 eV of their bottom, the conduction bands have minima at the zone-boundary point k = (0, 0.5, 1) (3 valleys) and at Γ (one valley, 0.12 eV higher). Here k is in the reciprocal axes of the conventional cell. Valleys with a barrier of under 15 meV between them count as one."], "on_the_method": {"known_error": "In our only tests with gaps over 1 eV in r²SCAN, on three oxides and TiCoSb, whose gaps reach 2.2 eV, it fell short of all 14 measured coefficients, typically by a third."}}, "run_times": {"this_property": ["r²SCAN+SOC single point with band energies, 2 runs (4 atoms, 108 k-points): 9 s (bands at 10 k-points) and 20 s (bands at 58 k-points) on 4 vCPUs (AMD EPYC).", "r²SCAN+SOC single point with band energies, 2 runs (4 atoms, 108 k-points): 6 s (bands at 158 k-points) and 11 s (bands at 149 k-points) on 16 vCPUs (AMD EPYC).", "Gaussian-process model of a hybrid's correction to the bands, 3 runs: 1 to 2 s each on 4 vCPUs, summing to 5 s.", "HSE06+SOC single point with band energies, 2 runs (4 atoms, 64 k-points, light settings): 37 s (bands at 20 k-points) and 40 s (bands at 28 k-points) on 16 vCPUs (AMD EPYC).", "BoltzTraP2, band interpolation and Boltzmann transport (4 atoms, 12 bands, 329 irreducible k-points): 8 s on 4 vCPUs (AMD EPYC).", "BoltzTraP2, band interpolation and search for valleys (4 atoms, 12 bands, 329 irreducible k-points): 5 s on 4 vCPUs (AMD EPYC).", "Together these used 28 vCPU-minutes."]}}